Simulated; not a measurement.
{"step": "AlH(Cp)* → AlH* + (Cp)*", "abbreviations": {"Cp": "cyclopentadienyl, C5H5"}, "face": "RuAl(100)", "about": "Part of a network of reactions for the thermal atomic layer deposition of RuAl on itself. The slab was cut from the crystal at rev-vdW-DF2's lattice (a = 2.993 Å), and is 8.8 Å thick, with its lowest 57% of atoms held and Al outermost. In rev-vdW-DF2 it had the lowest surface energy of 8 endings of 5 low-index faces that aren't polar, each in its smallest cell, at chemical potentials midway between those of the film's equilibria with its two neighbouring solids. In rev-vdW-DF2's tests of this slab with Cl, CO and an adatom, a finer k-mesh than the energies' moved an energy of adsorption by up to 0.02 eV (0.9%), a wider cell (where the site was the same) by 0.02 eV (0.9%), and more held layers by 0.02 eV (1.2%), where the percentages are of those energies' mean size.", "method": "Plane-wave PAW DFT in our DFT code. rev-vdW-DF2 made the structures and vibrations, from starts that learned potentials proposed, and r²SCAN+rVV10, optB88-vdW and RPBE are single points on those structures. optB88-vdW is close kin to rev-vdW-DF2, so their agreement shows little, and RPBE has no dispersion, so it binds large fragments too weakly. A star marks what is adsorbed. Each fragment is alone in its cell on a clean face, where a film that grows is crowded and rough. Energies are electronic, with no zero-point energy unless they say so. The slab is Al48Ru36, with its lowest 48 atoms held, in a cell of 1.07 nm² by 27.5 Å, with a dipole correction. Its k-mesh is 2×2 shifted for structures and 3×3 for energies, which are extrapolated from a Gaussian smearing of 0.2 eV. Each energy had a search for lower electronic states. rev-vdW-DF2's also tested for a magnet, and the other methods have spin only where it found one. Wavenumbers are with the slab held still, so by the reduced mass the stretch of a bond to one of its atoms is too low, by up to about half where that atom is much the lighter. Reactants and products are each at their lowest found, and apart, from runs that aren't among those timed here. Atoms count as bonded within 1.22 times the sum of their covalent radii plus 0.1 Å, and hollows of different stacking aren't told apart.", "search": "The learned potential PET-MAD began 32 scans, and refined the lowest, which it also tried at 24 other places. Another learned potential climbed from 32 copies of the lowest tops. DFT tried 2 of the lowest paths, and a lower one may exist. Moves between sites and conformers are taken to be faster than the step. One calculator jumped between all these structures, which is the likely cause of any warning on its trajectory's energy.", "known_errors": ["Against 15 barriers of small molecules on Ru, Rh, Ir and NiAl, derived from measurements (three are those of functionals that match molecular beams, one of them RPBE), the mean absolute error was 0.41 eV (46% of the mean size) in rev-vdW-DF2, 0.50 (55%) in r²SCAN+rVV10, 0.35 (39%) in optB88-vdW and 0.16 (18%) in RPBE. On average rev-vdW-DF2 put the 7 from the gas 0.56 eV (77%) too low, the 5 splittings on the surface 0.29 eV (31%) too low and the 3 recombinations 0.28 eV (22%) too high. In rev-vdW-DF2, 29 differences between them of over 0.2 eV (0.87 on average) were 58% off, and 86% had the right sign. So rev-vdW-DF2 missed our pass mark (0.2 eV and 25%, with differences under 50% off and 85% right in sign). RPBE met it. Trends between faces are barely tested. No measured case had a halogen, a precursor or a large ligand, or was on Mo or a silicide.", "In all 26 whole reactions that were checked against tabulated enthalpies (of metal halides, carbonyls and RuO₄), all four methods put the way from the gaseous precursor to the film too far uphill, by a mean 1.6 to 1.9 eV a molecule (47% to 57% of the mean size). Their spread doesn't show this error, and how it's shared among the steps is unknown.", "A random 162 steps were searched again on PET-MAD alone, about three times as hard and from another seed. In rev-vdW-DF2 its top was over 0.1 eV lower (about 14% of a typical barrier) in 24, and that much higher in 11. Only 10 of the lower ones were converged saddles that lead to the products, and those were at most 0.5 eV lower.", "As a test of the program alone, VASP made r²SCAN+rVV10 single points on the same structures for 1099 steps of smaller fragments without spin. Its barriers differed from our DFT code's by a mean 0.004 eV (0.6% of their mean size), and by at most 0.03."], "outcome": "The top is a saddle that was converged on DFT's forces, with a negative curvature along its mode. DFT relaxations from its two sides gave the structures before and after it. Those could stop at 0.05 eV/Å, so either may be a shelf and no true minimum. It's the highest point of a path of several stages, not all of which DFT followed.", "top_above_the_reactants_eV": {"rev-vdW-DF2": 0.35, "r²SCAN+rVV10": 0.58, "optB88-vdW": 0.36, "RPBE": 0.45, "range": "0.23 eV, 53% of their mean size (0.23 eV without RPBE)"}, "reaction_energy_eV": {"rev-vdW-DF2": -0.11, "r²SCAN+rVV10": 0.25, "optB88-vdW": -0.12, "RPBE": -0.09, "range": "0.37 eV, 260% of their mean size (0.37 eV without RPBE)", "signs": "differ"}, "rates": {"about": "By transition-state theory, at kT/h over the highest in free energy of the top and the two sides, with no tunnelling, diffusion or count of equivalent paths. Where two fragments meet, a constant is per site, and is to be multiplied by both coverages. The adsorbate's atoms vibrate harmonically on a rigid slab, with imaginary modes and those under 50 cm⁻¹ raised to that, which understates the entropy of what is loosely bound.", "°C": [200, 300, 400], "forward": {"rev-vdW-DF2_zero_point_change_to_the_top_eV": -0.06, "rev-vdW-DF2_prefactor_over_the_top_at_300_°C_per_s": "2.7e+12", "log10_rate_constant_per_s": {"rev-vdW-DF2": [9.3, 9.9, 10.3], "r²SCAN+rVV10": [6.9, 7.9, 8.6], "optB88-vdW": [9.2, 9.8, 10.2], "RPBE": [8.3, 9.0, 9.6], "range": [2.4, 2.0, 1.7], "range_without_RPBE": [2.4, 2.0, 1.7]}}, "backward": {"rev-vdW-DF2_zero_point_change_to_the_top_eV": -0.01, "rev-vdW-DF2_prefactor_over_the_top_at_300_°C_per_s": "9.9e+11", "log10_rate_constant_per_s": {"rev-vdW-DF2": [7.2, 8.0, 8.6], "r²SCAN+rVV10": [8.6, 9.2, 9.6], "optB88-vdW": [7.0, 7.9, 8.5], "RPBE": [6.4, 7.4, 8.1], "range": [2.2, 1.8, 1.5], "range_without_RPBE": [1.6, 1.3, 1.1]}}}, "in_rev-vdW-DF2": {"apart": {"AlH(Cp)*": "Al to 4 Al and 1 Ru; H to 1 Al", "AlH*": "Al to 4 Al; H to 1 Al", "(Cp)*": "C to 1 Al"}, "along_the_path": {"before": {"eV_against_the_top_on_the_structures_mesh": -0.32, "parting_Al1–C2_Å": 2.06, "bonded": "Al to 4 Al and 1 Ru; H to 1 Al"}, "top": {"eV_against_the_top_on_the_structures_mesh": 0.0, "parting_Al1–C2_Å": 2.52, "bonded": "Al to 4 Al and 1 Ru; C to 1 Al; H to 1 Al"}, "after": {"eV_against_the_top_on_the_structures_mesh": -0.16, "parting_Al1–C2_Å": 3.49, "bonded": "Al to 4 Al and 1 Ru; C to 1 Al (×2); H to 1 Al"}}, "at_the_top": {"bonds_to_the_slab_Å": {"Al1–Al(s)": [2.53, 2.64, 2.88, 2.96], "Al1–Ru(s)": [2.78], "C8–Al(s)": [2.45], "H12–Al(s)": [1.79]}, "own_bonds_Å": {"Al1–C2": 2.52, "C2–C4": 1.44, "C4–C6": 1.39, "C6–C8": 1.43, "C2–C10": 1.43, "C8–C10": 1.42, "Al1–H12": 1.76}, "bader_charge_e": -0.97, "bader_charges_e": {"Al1": 0.65, "C2": -0.28, "C4": -0.07, "C6": -0.07, "C8": -0.29, "C10": -0.17}, "work_function_eV": {"clean": 3.36, "with_it": 3.68}, "d_band_centre_of_the_bonded_atoms_when_clean_eV": -1.24, "largest_move_of_a_slab_atom_Å": 0.2, "wavenumbers_cm-1": "68i 58 72 122 127 173 180 228 244 572 576 601 654 703 730 772 815 840 861 974 986 1025 1044 1085 1100 1219 1261 1331 1334 1393 1420 3041 3043 3093 3116 3122", "structure_Å": "Al1 0.00 0.00 1.69; C2 1.15 -1.80 3.02; H3 0.28 -1.42 3.56; C4 2.50 -1.31 3.16; H5 2.77 -0.30 3.48; C6 3.38 -2.34 2.84; H7 4.47 -2.28 2.88; C8 2.62 -3.50 2.48; H9 3.00 -4.53 2.49; C10 1.24 -3.16 2.60; H11 0.42 -3.87 2.59; H12 -1.61 -0.67 1.89; Ru(s) 0.16 -0.26 -1.07; Al(s) 2.32 0.17 -0.01; Al(s) -2.01 -0.74 0.14; Al(s) 0.62 -2.40 0.07; Al(s) -0.22 1.97 0.13; Al(s) 3.05 -3.92 0.10"}}, "run_times": ["a search for a fragment's poses with the learned potential PET-MAD (96 atoms): 749 s on 16 vCPUs (AMD EPYC).", "a search for a step's saddles with the learned potential PET-MAD (96 atoms): 2,163 s on 16 vCPUs (AMD EPYC).", "rev-vdW-DF2 search for a saddle and its ends in our DFT code, with the learned potential PET-MAD choosing the steps, 2 runs (96 atoms): 630 to 3,040 s each on 16 vCPUs (AMD EPYC).", "rev-vdW-DF2 relaxation of a slab in our DFT code (84 atoms): 28 s on 16 vCPUs (AMD EPYC).", "rev-vdW-DF2 single point on a slab in our DFT code, with a search for lower electronic states, 3 runs (84 to 96 atoms): 16 to 860 s each on 16 vCPUs (AMD EPYC).", "r²SCAN+rVV10 single point on a slab in our DFT code, with a search for lower electronic states, 2 runs (84 to 96 atoms): 105 to 213 s each on 16 vCPUs (AMD EPYC).", "optB88-vdW single point on a slab in our DFT code, with a search for lower electronic states, 2 runs (84 to 96 atoms): 30 to 75 s each on 16 vCPUs (AMD EPYC).", "RPBE single point on a slab in our DFT code, with a search for lower electronic states, 2 runs (84 to 96 atoms): 25 to 48 s each on 16 vCPUs (AMD EPYC, Intel Xeon).", "searches for saddles and their ends with a learned potential, and not DFT (96 atoms): 17 s on one shared H100.", "rev-vdW-DF2 force constants of an adsorbate by finite differences in our DFT code, 2 runs (96 atoms): 494 to 633 s each on 16 vCPUs (AMD EPYC)."]}